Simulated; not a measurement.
{"formula": "Hf2MnRu", "space_group": "P4/mmm", "property": "optical response and colour of a metal", "method": {"name": "r²SCAN", "program": "dft", "known_error": "In our tests on 21 metals, its reflectance near 633 nm missed the measured one by 4 percentage points in the median, but by 19 to 28 in copper, TiN and AuAl₂, and in an earlier test by 38 in VN."}, "notes": ["The spectrum is that of independent particles, without local fields or spin–orbit coupling. The free electrons' damping isn't calculated, but taken as 0.1 eV. The transitions between bands are smeared by 0.1 eV, and their lifetimes, which would smooth peaks and dips, are left out.", "A reflectance is a flat surface's at normal incidence, and the colour is that of its mirror reflection in daylight. They and ε are means over polarisations. The film is free-standing and has that mean ε, and the sunlight is AM1.5G. The sphere is far smaller than the wavelength, and a value for a range is a mean over photon energy.", "These are the figures of the magnetic order that is given, and can change much with that order. The plasma energy and colour can be far off if the moments are false.", "The lowest plasmon is taken as the first energy at which ε₁ rises through zero with an ε₂ under 2, or under 5 if that zero is sharp. The strongest peak of energy loss can lie far higher. Over 8 eV ε₁ often grazes zero, so the plasmon can be many eV wide, and another zero could have counted. Its energy hasn't been tested against measurement.", "The remaining notes are on the crystal's structure and ground state.", "r²SCAN can give a metal moments that are too large, or that the real one lacks, and can choose the wrong order."], "caution": "The crystal's structure or ground state is in some doubt; see the notes after the results.", "structure": {"cell": {"a": 4.601, "c": 3.189}, "sites": [["Hf", "2e", 0, 0.5, 0.5], ["Mn", "1a", 0, 0, 0], ["Ru", "1c", 0.5, 0.5, 0]], "relaxed_in": "r²SCAN", "starting_structure": "a calculated one from the Alexandria database"}, "values": {"unscreened_plasma_energy_of_free_electrons_eV": 3.37, "least_unscreened_plasma_energy_over_polarisations_eV": 2.84, "polarisation_of_plasmon_and_onset": "along c", "lowest_plasmon_eV": 13.23, "interband_onset_eV": null, "reflectance_percent": {"450 nm": 50, "550 nm": 51, "633 nm": 53, "650 nm": 55}, "permittivity_at_633_nm": {"ε1": -0.55, "ε2": 19}, "interband_ε2": {"0.5 eV": 69, "0.75 eV": 46, "1 eV": 48, "1.25 eV": 39, "1.5 eV": 32, "2 eV": 19, "3 eV": 15, "5 eV": 11}, "plasmonic_quality_−ε1/ε2_at_633_nm": 0.03, "colour_CIELAB": {"L*": 77, "a*": 1, "b*": 2, "C*": 2}, "sunlight_absorbed_by_an_opaque_piece_percent": 41, "daylight_through_a_10_nm_film_percent": 24, "width_of_hyperbolic_range_eV": 0.0, "absorption_of_a_small_sphere_in_water_um2_per_um3": {"400 to 700 nm": 14, "700 to 1350 nm": 4.3}, "mean_interband_ε2_from_800_to_2500_nm": 45}, "ground_state": {"method": "r²SCAN", "program": "dft", "energy_above_hull_meV_per_atom": 85, "magnetic_order": "antiferromagnetic"}, "notes_on_the_results": {"notes": ["The free electrons' plasma energy is 3.37 eV (2.8 across c and 4.2 along c). The plasmon is given for light polarised along c, where the crystal conducts best. That polarisation's ε₁ first rises through zero at 0.72 eV, but with an ε₂ of 29 that is too damped to count as a plasmon. The lowest zero that is sharp, or has little loss, is the plasmon at 13.23 eV.", "For light polarised along c, the ε₂ of the transitions between bands is already over 1 at 0.3 eV, the lowest energy that is looked at, so no onset is given. A clear window, in which it stays under 1 just above the plasmon, is looked for only where the plasmon lies under 5 eV.", "At 633 nm, by axis, ε is 0.40 + 19i across c and −2.5 + 17i along c.", "The absorption of a small sphere of it in water has no strong, clear peak between 0.5 and 5 eV, but rises to 47 μm² per μm³ by 5 eV. The sphere's plasmon needs ε₁ near −3.5 and a small ε₂.", "From 0.93 eV to 1.14 eV, ε₁ is negative for one polarisation and positive for another, and that is the widest of several such stretches. But to count as hyperbolic it has to be larger in size than ε₂ in both, and no such range is 0.05 eV wide. Within that stretch it comes nearest at 1.04 eV, where ε is −2.4 + 45i across c and 10 + 55i along c.", "The remaining notes are on the crystal's structure and ground state.", "Against the structure on which the magnetic orders were first compared, the lowest one's relaxation strains the crystal by up to 1.5%."]}, "run_times": {"this_property": ["r²SCAN single point with independent-particle optics (8 atoms, 648 k-points, 324-point k-mesh for the optics, 166 bands, k·p interpolation between the k-points, spin-polarised): 2.1 min on 4 vCPUs (AMD EPYC)."]}}